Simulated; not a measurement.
{"formula": "TaMoIr6", "space_group": "P4/mmm", "property": "orbital make-up of the electronic states", "method": {"name": "r²SCAN, with Löwdin's projections of the states", "program": "our DFT code", "known_error": "In our tests on 61 crystals, our DFT code and VASP agreed within 0.05 eV on a centre and 1 point on a share nine times in ten, but another choice of orbitals often changes a share by 10 to 60% of itself, and typically moves a centre by 0.1 eV, or by 0.3 for an early metal's d and 0.7 for a metal's p."}, "notes": ["Our DFT code projects the states on free atoms' orbitals, made orthogonal by Löwdin's method, and our own script averages over energy, so counts and shares are approximate.", "A shell's centre is the mean energy of the middle 80% of its filled states, over all its element's atoms, and its marks are the means around their 10% and 90% points. Its count includes its share of the bonds, so a formally empty shell has one too.", "Energies are from the Fermi level, and states are counted down to −12 eV, or −17 for Ta 5d and Mo 4d. A shell may have gaps between its marks, so its centre is a mean and needn't be a level. Weight in a distant band can pull a mark far out, and the centre too.", "Densities of states are of both spins, and are converged to about 5%, except beside narrow peaks and in dips. Those at the Fermi level are averaged over about 0.1 eV, so beside a steep edge they take in its tail.", "The rest of the states lies in shells that aren't named, such as most elements' outer s, or in no orbital, as between the atoms. Most metals' empty p shells aren't projected on, so their neighbours' counts and shares take in part of that weight.", "These states are calculated without spin–orbit coupling, which would split Ir 5d and Ta 5d."], "values": {"filled_shells": {"Ta 5d": {"electrons_per_atom": 3.9, "centre_eV": -4.14, "lower_mark_eV": -7.0, "upper_mark_eV": -1.4}, "Mo 4d": {"electrons_per_atom": 5.1, "centre_eV": -4.03, "lower_mark_eV": -7.0, "upper_mark_eV": -1.2}, "Ir 5d": {"electrons_per_atom": 7.8, "centre_eV": -3.96, "lower_mark_eV": -6.7, "upper_mark_eV": -1.4}}, "states_at_the_fermi_level_per_eV_per_atom": 0.48, "mean_states_per_eV_per_atom_in_ranges_from_the_fermi_level": {"−1.5 to 0 eV": 0.58, "−0.3 to 0 eV": 0.37, "0 to 0.3 eV": 0.63, "0 to 1.5 eV": 0.96}, "shares_at_the_fermi_level_percent": {"Ir 5d": 61, "Mo 4d": 24, "Ta 5d": 9, "the rest": 6}, "states_at_the_fermi_level_per_eV_per_atom_of_its_element": {"Ta 5d": 0.35, "Mo 4d": 0.92, "Ir 5d": 0.39}}, "structure": {"cell": {"a": 5.492, "c": 3.879}, "sites": [["Ta", "1a", 0, 0, 0], ["Mo", "1c", 0.5, 0.5, 0], ["Ir", "2f", 0, 0.5, 0], ["Ir", "4k", 0.2539, 0.2539, 0.5]], "relaxed_in": "r²SCAN", "starting_structure": "a calculated one from the Alexandria database"}, "ground_state": {"method": "r²SCAN", "program": "our DFT code", "energy_above_hull_meV_per_atom": 40, "magnetic_order": "none"}, "notes_on_the_results": {"notes": ["Within 1.5 eV of the Fermi level the density of states, per eV and atom and averaged over about 0.1 eV, is highest (1.27) at +1.15 eV. Within 1.5 eV of the Fermi level it is lowest (0.32) at −0.30 eV."]}, "run_times": {"this_property": ["Our DFT code, r²SCAN single point with density of states (8 atoms, 441 k-points, 2,448-point k-mesh for the density of states): 22 s on 16 vCPUs (Intel Xeon)."]}}